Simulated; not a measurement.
{"formula": "TiH2", "space_group": "Fm-3m", "property": "relaxed structure and ground state", "method": {"name": "LDA", "program": "dft", "in_general": "The crystal is relaxed with density functional theory in a plane-wave PAW code, using LDA, the local density approximation, with spin. DFT starts from a learned potential's guess (PET-MAD or PET-OMat) where that lies near the starting structure, and from the starting structure too where the guess goes far. A few collinear magnetic orders are tried wherever a moment survives, and the relaxation keeps the starting symmetry unless such an order lowers it. All this is at 0 K, for perfectly ordered crystals, without zero-point energy, spin–orbit coupling, a Hubbard U or long-range dispersion forces.", "caveats": ["Its PAW files were made for PBE, and in tests two programs' LDA formation energies typically differed by 0.01 eV per atom, and by 0.02 in oxides."]}, "values": {"volume_Å3_per_atom": 6.82, "density_g_per_cm3": 4.05, "formation_energy_eV_per_atom": -0.696, "band_gap_eV": 0.0, "magnetic_order": "none"}, "structure": {"cell": {"a": 4.341}, "sites": [["Ti", "4a", 0, 0, 0], ["H", "8c", 0.25, 0.25, 0.25]], "relaxed_in": "LDA", "starting_structure": "a calculated one from the Materials Project", "before_relaxation": {"space_group": "Fm-3m", "cell": {"a": 4.409}, "sites": [["Ti", "4a", 0, 0, 0], ["H", "8c", 0.25, 0.25, 0.25]]}}, "measured": ["Measured at an unlisted temperature, in space group I4/mmm: a = 3.193 Å and c = 4.267 Å (Yakel, Acta Crystallographica 11, 46, 1958; COD 2310984). That crystal had deuterium in place of hydrogen. The relaxed volume is 6.0% smaller. The relaxed crystal is more symmetric than the measured one: its cell's shape differs by strains of up to 3.8%."], "notes_on_the_results": {"notes": ["Relaxed TiH₂: space group Fm-3m, 3 atoms in the primitive cell, 6.82 Å³ per atom, 4.05 g/cm³", "Neighbours: Ti has 8 H at 1.88 Å and 12 Ti at 3.07 Å [TiH₈ cube]. H has 4 Ti at 1.88 Å.", "Formation energy: −0.696 eV per atom, from ω-Ti (space group P6/mmm; LDA puts this form 24 meV per atom lower than hcp Ti) and H₂ molecules.", "Magnetism: no moments. No lower state came from starting with parallel or opposed spins.", "Band gap (LDA): none, so it is a metal. The density of states at the Fermi level, averaged over about 0.1 eV, is 0.66 per eV per atom."]}, "run_times": {"this_calculation": ["The learned potential PET-MAD, first guess at the structure, which DFT may not use (3 atoms): 11 s on 4 vCPUs (AMD EPYC).", "LDA single point, 7 runs: from 2 s (3 atoms, 432 k-points, spin-polarised) to 3 s (6 atoms, 864 k-points, spin-polarised, light settings) on 4 vCPUs (AMD EPYC), summing to 17 s.", "LDA relaxation, 2 runs (3 atoms): 3 s (12×12×12 k-mesh, 7 steps) and 3 s (22×22×22 k-mesh, 2 steps) on 4 vCPUs (AMD EPYC).", "LDA single point with band energies (3 atoms, 13×13×13 k-mesh, bands at 298 k-points): 2 s on 4 vCPUs (AMD EPYC).", "Together these used 2.4 vCPU-minutes."]}}